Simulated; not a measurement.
{"formula": "Sm3Pt7Sb4", "space_group": "C2/m", "property": "electric field gradients and quadrupole couplings", "method": {"name": "r²SCAN", "program": "our DFT code", "known_error": "These runs use's own PAW data, which differ from the ground state's."}, "notes": ["The gradients are for atoms at rest. Vzz is the tensor's principal value of largest size. A coupling is the size of eQVzz/h, for the isotope's tabulated quadrupole moment Q (Stone, IAEA, INDC(NDS)-0833, 2021). A site's number counts its element's sites in the structure's order.", "Spin–orbit coupling is left out, which can move the gradients at and beside Pt and Sb. In our tests it moved some heavy elements' by next to nothing, and Bi's in Bi₂Se₃ by over half.", "In our tests on five metals of lanthanides with 4f in the core, each relaxed in both codes, our DFT code's and VASP's gradients at atoms other than the lanthanide and Pt differed by up to a quarter, and small ones and their asymmetries by more.", "Any hyperfine field from the 4f moments of Sm is left out.", "The remaining notes are on the crystal's structure and ground state.", "Sm is calculated as trivalent, with its 4f electrons held in the core, so their moment and levels are left out. Its PAW file is pslibrary's, regenerated with an added f projector that was set by agreement with VASP.", "The ground state's values with spin–orbit coupling are our DFT code's without it, plus the changes that VASP finds in r²SCAN, since our DFT code can't add it with our PAW files that hold 4f electrons in the core."], "caution": "Some of these results are doubtful; see the notes after them.", "values": {"sites": {"Sm1": {"Vzz_1e21_V_per_m2": null}, "Sm2": {"Vzz_1e21_V_per_m2": null}, "Pt1": {"Vzz_1e21_V_per_m2": 18.2, "asymmetry": 0.74, "Vzz_axis": "at 66° to its shortest bond (to Pt)"}, "Pt2": {"Vzz_1e21_V_per_m2": -7.65, "asymmetry": 0.9, "Vzz_axis": "along b"}, "Pt3": {"Vzz_1e21_V_per_m2": 7.92, "asymmetry": 0.25, "Vzz_axis": "along b"}, "Pt4": {"Vzz_1e21_V_per_m2": 8.85, "asymmetry": 0.08, "Vzz_axis": "towards a neighbouring Sm"}, "Sb1": {"Vzz_1e21_V_per_m2": 14.8, "asymmetry": 0.7, "isotope": "121Sb", "quadrupole_coupling_size_MHz": 195, "highest_NQR_line_MHz": 54.1}, "Sb2": {"Vzz_1e21_V_per_m2": 9.7, "asymmetry": 0.46, "isotope": "121Sb", "quadrupole_coupling_size_MHz": 127, "highest_NQR_line_MHz": 36.8}}}, "structure": {"cell": {"a": 16.586, "b": 4.272, "c": 10.471, "beta": 128.99}, "sites": [["Sm", "2a", 0, 0, 0], ["Sm", "4i", 0.3288, 0, 0.3152], ["Pt", "2c", 0, 0, 0.5], ["Pt", "4i", 0.1228, 0, 0.8447], ["Pt", "4i", 0.33, 0, 0.7294], ["Pt", "4i", 0.4832, 0, 0.6735], ["Sb", "4i", 0.1395, 0, 0.409], ["Sb", "4i", 0.3283, 0, 0.9742]], "relaxed_in": "r²SCAN", "starting_structure": "a measured one from the Crystallography Open Database"}, "ground_state": {"method": "r²SCAN", "program": "our DFT code", "energy_above_hull_meV_per_atom": 29, "magnetic_order_without_4f_moments": "none"}, "notes_on_the_results": {"notes": ["In 10²¹ V/m², Vzz comes out as +4.45 (asymmetry 0.82) at Sm1 and +8.21 (asymmetry 0.60) at Sm2. That isn't given as a value, since the 4f electrons are frozen as a round shell, which leaves out their own gradient.", "At Pt2, a coarser mesh of k-points changes the gradient by 5%.", "By Löwdin's projections in our DFT code, Pt1's d orbitals hold 9.03 electrons, and dxy + dx²−y² − (dxz + dyz)/2 − dz² is −0.06, with z along the axis of Vzz; Pt3's d orbitals hold 9.12 electrons, and dxy + dx²−y² − (dxz + dyz)/2 − dz² is −0.01, with z along the axis of Vzz; Pt4's d orbitals hold 9.05 electrons, and dxy + dx²−y² − (dxz + dyz)/2 − dz² is −0.06, with z along the axis of Vzz. These counts move charge from anions to cations, so they compare only between sites with like neighbours, and to about 0.03 electron. A positive imbalance makes Vzz more positive, but uneven p orbitals, which aren't counted, often outweigh it.", "The gradient at Pt1, Pt2, Pt3 and Pt4 is what is left of large parts that cancel.", "At Sb1 and Sb2, a coarser mesh of k-points may change the gradient by up to a quarter, or by 0.04 × 10²¹ V/m² where it is small.", "We haven't compared a gradient at Pt1, Pt2, Pt3 and Pt4 with measurement, so the known error doesn't cover it.", "Where the asymmetry is near 1, Vzz's sign and axis say little."]}, "run_times": {"this_property": ["Our DFT code, r²SCAN single point with electric field gradients (14 atoms, 648 k-points): 98 s on 16 vCPUs (Intel Xeon).", "Our DFT code, r²SCAN single point with electric field gradients on a coarser k-mesh as a check (14 atoms, 324 k-points): 2.6 min on 4 vCPUs (Intel Xeon).", "Our DFT code, r²SCAN single point (14 atoms, 324 k-points): 30 s on 16 vCPUs (AMD EPYC).", "Together these used 44 vCPU-minutes."]}}